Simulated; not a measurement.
{"formula": "Y2Cu2Zn", "space_group": "P4/mbm", "property": "plasma frequency and Fermi velocity", "method": {"name": "r²SCAN", "program": "The DFT code and BoltzTraP2 26.3.1", "known_error": "In our tests on 28 metals, its plasma frequencies missed the measured ones by 13% in the median and were mostly too high, most of all in the magnets Fe and FeSn, at 1.7 and 2.6 times the measured."}, "notes": ["BoltzTraP2 interpolated the bands from 1700 irreducible k-points. The sums over the Fermi surface are at 300 K, without spin–orbit coupling. The plasma frequency is Drude's, unscreened. All electrons are taken to have one mean free path λ, which isn't calculated. Correlations that make electrons heavier are left out."], "structure": {"cell": {"a": 7.279, "c": 3.772}, "sites": [["Y", "4g", 0.1802, 0.6802, 0], ["Cu", "4h", 0.3807, 0.8807, 0.5], ["Zn", "2b", 0, 0, 0.5]], "relaxed_in": "r²SCAN", "starting_structure": "a calculated one from the Alexandria database"}, "values": {"plasma_frequency_eV": 4.23, "rms_fermi_velocity_1e5_m_per_s": 3.96, "resistivity_times_mean_free_path_1e-16_ohm_m2": 12.3, "lowest_plasma_frequency_eV": 3.67, "highest_plasma_frequency_eV": 5.16, "resistivity_times_mean_free_path_along_best_axis_1e-16_ohm_m2": 8.64, "resistivity_times_mean_free_path_along_worst_axis_1e-16_ohm_m2": 15.6}, "ground_state": {"method": "r²SCAN", "program": "dft", "energy_above_hull_meV_per_atom": 51, "magnetic_order": "none"}, "notes_on_the_results": {"notes": ["The plasma frequency is 3.67 eV in the ab plane and 5.16 along c, with a root mean square of 4.23. On their own k-mesh, these sums have 0.87 states per eV and atom at the Fermi level.", "The resistivity times λ is 15.6 × 10⁻¹⁶ Ω m² in the ab plane and 8.64 along c, with a harmonic mean of 12.3.", "The remaining notes are on the crystal's structure and ground state.", "Another structure of this formula, one from Alexandria in space group Immm, lies 28 meV per atom below the crystal."]}, "run_times": {"this_property": ["r²SCAN single point with band energies (10 atoms, 216 k-points, bands at 54 k-points): 19 s on 4 vCPUs (AMD EPYC).", "r²SCAN single point with band energies, 9 runs (10 atoms, 216 k-points): from 9 s (bands at 120 k-points) to 28 s (bands at 850 k-points) on 16 vCPUs (AMD EPYC), summing to 2.7 min.", "BoltzTraP2, band interpolation and Boltzmann transport, 5 runs (10 atoms, 10 bands): from 5 s (54 irreducible k-points) to 21 s (1,700 irreducible k-points) on 4 vCPUs (AMD EPYC), summing to 52 s.", "Together these used 48 vCPU-minutes."]}}